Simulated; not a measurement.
{"formula": "LiAl", "space_group": "Fd-3m", "property": "relaxed structure and ground state", "method": {"name": "PBE", "program": "VASP 6.6.1", "in_general": "The crystal is relaxed with density functional theory in VASP, a plane-wave PAW code, using PBE, a GGA functional, with spin. DFT starts from a learned potential's guess (PET-MAD or PET-OMat) where that lies near the starting structure, and from the starting structure too where the guess goes far. A few collinear magnetic orders are tried wherever a moment survives, and the relaxation keeps the starting symmetry unless such an order lowers it. All this is at 0 K, for perfectly ordered crystals, without zero-point energy, spin–orbit coupling, a Hubbard U or long-range dispersion forces. VASP gives the energies, forces and stresses, and our own optimiser moves the atoms and the cell, with the stress corrected for the finite cutoff."}, "structure": {"origin_choice": 2, "cell": {"a": 6.355}, "sites": [["Li", "8a", 0.125, 0.125, 0.125], ["Al", "8b", 0.375, 0.375, 0.375]], "relaxed_in": "PBE", "starting_structure": "a calculated one from the Materials Project", "before_relaxation": {"space_group": "Fd-3m", "origin_choice": 2, "cell": {"a": 6.327}, "sites": [["Li", "8a", 0.125, 0.125, 0.125], ["Al", "8b", 0.375, 0.375, 0.375]]}}, "values": {"volume_Å3_per_atom": 16.04, "density_g_per_cm3": 1.76, "formation_energy_eV_per_atom": -0.188, "band_gap_eV": 0.0, "magnetic_order": "none"}, "notes_on_the_results": {"notes": ["Relaxed LiAl: space group Fd-3m, 4 atoms in the primitive cell, 16.04 Å³ per atom, 1.76 g/cm³", "Neighbours: Li has 4 Li at 2.75 Å and 10 Al (4 at 2.75 and 6 at 3.18 Å). Al has 10 Li (4 at 2.75 and 6 at 3.18 Å) and 4 Al at 2.75 Å.", "Formation energy: −0.188 eV per atom, from bcc Li (space group Im-3m) and fcc Al (space group Fm-3m).", "Magnetism: no moments survive from a start with parallel spins.", "Band gap (PBE): none, as the valence and conduction bands overlap, by at least 0.49 eV. The density of states at the Fermi level, averaged over about 0.1 eV, is 0.21 per eV per atom."]}, "run_times": {"this_calculation": ["VASP, PBE single point (4 atoms, 4×4×4 k-mesh, spin-polarised, light settings): 6 s on 16 vCPUs (AMD EPYC).", "The learned potential PET-OMat, finite-difference Hessian to precondition DFT's relaxation, 2 runs (4 atoms): 9 to 15 s each on 4 vCPUs.", "VASP, PBE relaxation, 2 runs (4 atoms, 2 steps): 10 s (7×7×7 k-mesh) and 11 s (12×12×12 k-mesh) on 16 vCPUs.", "VASP, PBE single point with band energies (4 atoms, 9×9×9 k-mesh, bands at 290 k-points): 22 s on 16 vCPUs (Intel Xeon).", "Together these used 15 vCPU-minutes."]}}